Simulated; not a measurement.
{"formula": "TiSe3", "space_group": "P2_1/m", "property": "surface energy and band edges", "of": {"face": "(1 0 -1)", "termination": "Se, with 2 Se at 0.32 Å beneath it as cut"}, "method": {"name": "r²SCAN+rVV10 on a slab, with HSE06 for the band edges that are marked so", "program": "dft", "known_error": "In our tests on ten faces, ionisation energies were on average 0.4 eV off in HSE06 and 0.8 in r²SCAN, and up to 1.1 and 1.7 too low (MgO), and seven faces' affinities 0.3 and 0.4 eV off on average, and up to 0.9 and 1.2; the surface energy is untested."}, "notes": ["Layers, chains or molecules can stay where the learned potential left them, with forces under the limit, so the outer atoms' moves are unsure.", "The cut breaks 5.6 Ti–Se (2.85 Å) bonds per nm², for the two new faces together.", "The slab is bare and stoichiometric. A learned potential (PET-OMat) chose its cut and starting positions, from which r²SCAN+rVV10 relaxed it, with its middle held. A reconstruction may have been missed."], "caution": "The crystal's structure or ground state is in some doubt; see the notes after the results.", "values": {"surface_energy_J_per_m2": 0.27, "ionisation_energy_eV": 4.88, "electron_affinity_eV": 4.7, "ionisation_energy_hse06_eV": 4.99, "electron_affinity_hse06_eV": 4.48, "gap_at_face_eV": 0.18, "tensile_surface_stress_averaged_over_directions_N_per_m": 0.1, "outer_atoms_move_out_from_slab_middle_A": {"Se": -0.05}}, "structure": {"cell": {"a": 5.328, "b": 3.551, "c": 9.28, "beta": 97.81}, "sites": [["Ti", "2e", 0.2144, 0.25, 0.3443], ["Se", "2e", 0.0465, 0.25, 0.8203], ["Se", "2e", 0.6132, 0.25, 0.8277], ["Se", "2e", 0.7371, 0.25, 0.4504]], "relaxed_in": "r²SCAN+rVV10", "starting_structure": "a calculated one from the Alexandria database", "slab": {"atoms": 40, "thickness_A": 24.4, "surface_cell": {"a": 3.55, "b": 10.05, "gamma": 90.0}}}, "ground_state": {"method": "r²SCAN+rVV10", "program": "dft", "energy_above_hull_meV_per_atom": 11, "magnetic_order": "none"}, "notes_on_the_results": {"notes": ["The remaining notes are on the crystal's structure and ground state.", "In r²SCAN+rVV10, a gap as narrow as this crystal's is often half the real one, or less."]}, "run_times": {"this_property": ["The learned potential PET-OMat, first guess at the structure, which DFT may not use (8 atoms): 9 s on 4 vCPUs (AMD EPYC).", "The learned potential PET-OMat, screening and relaxations of candidate slabs, 3 runs (at most 128 atoms): from 36 s (1 face) to 2.6 min (14 faces) on 16 vCPUs (Intel Xeon), summing to 3.9 min.", "r²SCAN+rVV10 relaxation in a fixed cell, 8 runs (cell with vacuum): from 13 s (24 atoms, 35 k-points, 2 steps) to 33 s (32 atoms, 21 k-points, 5 steps) on 16 vCPUs (AMD EPYC), summing to 3.4 min.", "r²SCAN+rVV10 single point, 8 runs (cell with vacuum): from 13 s (16 atoms, 48 k-points) to 27 s (32 atoms, 32 k-points) on 16 vCPUs (AMD EPYC), summing to 2.7 min.", "r²SCAN+rVV10 single point, 7 runs: from 14 s (8 atoms, 168 k-points) to 24 s (24 atoms, 10 k-points, cell with vacuum) on 4 vCPUs (AMD EPYC), summing to 2.2 min.", "r²SCAN+rVV10 single point with band energies, 4 runs (cell with vacuum): from 37 s (24 atoms, 48 k-points, bands at 37 k-points) to 44 s (32 atoms, 32 k-points, bands at 23 k-points) on 16 vCPUs (AMD EPYC), summing to 2.7 min.", "r²SCAN+rVV10 single point with band energies, 2 runs (8 atoms, bands at 1 k-point): 9 s (80 k-points) and 11 s (120 k-points) on 4 vCPUs (AMD EPYC).", "HSE06 single point with band energies, 2 runs (8 atoms, 80 k-points): 20 s (bands at 5 k-points) and 31 s (bands at 3 k-points) on 16 vCPUs (AMD EPYC).", "HSE06 single point, 5 runs: from 40 s (8 atoms, 80 k-points) to 15 min (24 atoms, 10 k-points, cell with vacuum) on 16 vCPUs (AMD EPYC), summing to 37 min.", "Together these used 14 vCPU-hours.", "These runs were for 4 cuts of its faces together."]}}